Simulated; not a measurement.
{"formula": "La3Ag8Al3", "space_group": "C2/m", "property": "relaxed structure and formation energy", "method": {"name": "r²SCAN", "program": "dft", "known_error": "On alloys and other crystals with few anions or none in our tests, it missed measured formation enthalpies by 0.05 eV per atom and volumes by 1.5% on average. Its competing phases and elements may have used any of our builds. Put on one zero, their energies agreed within 0.13 meV per atom in nine of ten, but about one magnetic run in fifty ended in another state."}, "notes": ["A learned potential took the relaxation's first steps, and DFT finished it. No distortion of lower symmetry was looked for, except any that an order of spins or orbitals brings, so the crystal may be unstable against one.", "The hull is built from a list of measured and predicted phases of these elements, in the same method. Most of those were relaxed by a learned potential and then loosely by DFT, which in a few left the potential's cell as it was.", "In our tests the cohesive energies of 22 transition metals missed by 0.4 eV per atom on average, and a compound carries its elements' errors in proportion.", "The states at the Fermi level are averaged over about 0.1 eV.", "A label such as La1 counts that element's sites, in the structure's order.", "The formation energy is relative to double hcp La, fcc Ag and fcc Al.", "Our list of phases has no other structure of this formula, so none was compared."], "structure": {"cell": {"a": 16.558, "b": 4.672, "c": 9.343, "beta": 123.47}, "sites": [["La", "2a", 0, 0, 0], ["La", "4i", 0.2977, 0, 0.2896], ["Ag", "4i", 0.1253, 0, 0.8376], ["Ag", "4i", 0.1375, 0, 0.4226], ["Ag", "4i", 0.3436, 0, 0.9725], ["Ag", "4i", 0.4944, 0, 0.6732], ["Al", "2c", 0, 0, 0.5], ["Al", "4i", 0.3351, 0, 0.6825]], "relaxed_in": "r²SCAN", "before_relaxation": {"source": "a calculated one from the Alexandria database", "space_group": "C2/m", "cell": {"a": 16.57, "b": 4.724, "c": 9.347, "beta": 123.08}, "sites": [["La", "2a", 0, 0, 0], ["La", "4i", 0.2948, 0, 0.2885], ["Ag", "4i", 0.1275, 0, 0.8366], ["Ag", "4i", 0.1395, 0, 0.4258], ["Ag", "4i", 0.3453, 0, 0.974], ["Ag", "4i", 0.4949, 0, 0.6696], ["Al", "2c", 0, 0, 0.5], ["Al", "4i", 0.3371, 0, 0.685]]}}, "values": {"formation_energy_eV_per_atom": -0.306, "energy_above_hull_meV_per_atom": 30, "cohesive_energy_eV_per_atom": 3.56, "band_gap_eV": 0.0, "states_at_fermi_level_per_eV_per_atom": 0.59, "unenhanced_sommerfeld_coefficient_mJ_per_K2_per_mol_of_atoms": 1.38, "density_g_per_cm3": 7.49, "volume_Å3_per_atom": 21.53, "magnetic_order": "none", "dimensions_of_bonding": 3, "is_polar": false, "nearest_neighbours_Å": {"Ag–Al": 2.63, "La–Ag": 3.17}, "neighbours": {"La1": "8 Ag (2 at 3.17, 2 at 3.29 and 4 at 3.39 Å) and 4 Al at 3.57 Å", "La2": "11 Ag at 3.19 to 3.56 Å and 5 Al (2 at 3.32, 1 at 3.37 and 2 at 3.64 Å)", "Ag1": "1 Al at 2.65 Å, 5 Ag (2 at 2.80, 2 at 2.97 and 1 at 3.10 Å) and 4 La (1 at 3.17, 2 at 3.19 and 1 at 3.56 Å)", "Ag2": "4 Al (2 at 2.67, 1 at 2.74 and 1 at 2.80 Å), 2 Ag at 2.98 Å and 4 La (2 at 3.26, 1 at 3.29 and 1 at 3.50 Å)", "Ag3": "1 Al at 2.63 Å, 4 Ag (2 at 2.80, 1 at 2.89 and 1 at 3.10 Å) and 5 La (2 at 3.26, 2 at 3.39 and 1 at 3.44 Å)", "Ag4": "3 Al (1 at 2.69 and 2 at 2.87 Å), 6 Ag (5 at 2.89 to 2.98 and 1 at 3.34 Å) and 2 La at 3.25 and 3.26 Å", "Al1": "8 Ag (2 at 2.65, 2 at 2.74 and 4 at 2.87 Å) and 4 La at 3.64 Å", "Al2": "5 Ag at 2.63 to 2.80 Å and 5 La (2 at 3.32, 1 at 3.37 and 2 at 3.57 Å)"}, "shortest_distances_of_other_pairs_Å": {"Al–Al": 3.8}, "lowest_mixture_of_other_formulas": [{"formula": "La14Ag51", "space_group": "P-6", "share_of_atoms": 0.455, "formation_energy_eV_per_atom": -0.253, "structure_is_from": "the Materials Project"}, {"formula": "La2Ag5Al5", "space_group": "Pmmm", "share_of_atoms": 0.392, "formation_energy_eV_per_atom": -0.394, "structure_is_from": "Alexandria"}, {"formula": "LaAgAl", "space_group": "Imm2", "share_of_atoms": 0.153, "formation_energy_eV_per_atom": -0.439, "structure_is_by_analogy": true}], "energy_above_that_mixture_meV_per_atom": 30}, "notes_on_the_results": {"notes": ["The relaxed crystal is itself among the listed phases, one from Alexandria.", "No lower state came from starting with parallel or opposed spins."]}, "run_times": {"relaxation_and_ground_state": ["The learned potential PET-MAD, first guess at the structure, which DFT may not use (14 atoms): 11 s on 4 vCPUs (AMD EPYC).", "r²SCAN single point, 2 runs (14 atoms): 11 s (135 k-points, light settings) and 18 s (40 k-points, spin-polarised) on 4 vCPUs (AMD EPYC).", "r²SCAN single point, 12 runs: from 6 s (14 atoms, 144 k-points, light settings) to 55 s (28 atoms, 72 k-points, spin-polarised, light settings) on 16 vCPUs (AMD EPYC), summing to 3.5 min.", "r²SCAN relaxation (14 atoms, 135 k-points, 5 steps): 14 s on 16 vCPUs (AMD EPYC).", "r²SCAN single point with band energies (14 atoms, 144 k-points, bands at 218 k-points): 20 s on 16 vCPUs (AMD EPYC).", "Together these used 68 vCPU-minutes."]}}